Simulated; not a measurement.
{"subject": "Segregation of S in place of Cu to the metastable form of the Σ5 (310)[001] symmetric tilt boundary of CuAl2 (θ phase)", "series": ["Guests in place of Cu at the metastable form of the Σ5 (310)[001] symmetric tilt boundary of CuAl2 (θ phase), in which the guest changes", "S in place of Cu at the grain boundaries of CuAl2 (θ phase), in which the boundary changes"], "method": "Plane-wave PAW r²SCAN, at a cutoff of 450 eV, with no spin–orbit coupling, zero-point energy or entropy. The periodic cell has 168 sites and one guest for every 0.91 nm² of the boundary, 9.6 Å from its images. Its size is fixed, and its second boundary, whose atoms are held, is 13.4 Å away. The learned potential PET-MAD proposed forms at the boundary from 29 starts. r²SCAN relaxed 5 of those forms, mostly the likeliest to be lowest. The perfect crystal, in a cell of 96 sites, was searched likewise. Throughout, the perfect crystal included, the guest replaces one Cu atom. It may prefer another sort of site, which isn't compared here. A guest beside a vacancy wasn't tried, and a large one may lie lower there. Relaxations ran to 0.015 eV/Å, looser than the program's default, on 4 k-points with a Gaussian smearing of 0.25 eV. Each energy is a single point on 23 k-points, at a smearing of 0.15 eV, with a search for lower electronic states, extrapolated to no smearing. In those the program solves a few k-points and interpolates to the rest, which isn't its default, and the search's trials take a coarser mesh. The other cells' meshes are about as dense. The other methods are such single points on r²SCAN's lowest structures, scaled to their own volume of CuAl2: PBEsol (360 eV, lengths × 1.0011) and RPBE (360 eV, lengths × 1.0199). Neighbours are an element's atoms up to 1.25 times as far as its nearest. A Bader charge is left out where the program warned that the basins are ill-defined. A segregation energy is a form's energy less that of the guest's lowest form in the perfect crystal, so a negative one means that the boundary binds it. Whether the guest would dissolve or precipitate isn't tested.", "known_errors": "In our tests on 6 cases in conducting compounds, twice the area moved the lowest segregation energy by 0.03 eV on average (3% of the mean size, and at most 0.05 eV), and the change in the work of separation by 0.02 eV on average (2% of the mean size, and at most 0.03 eV). Harder searches on other potentials found a form over 0.05 eV lower, in the bulk or at the boundary, in 1 of 20 random cases, and on the faces in 1 of 20. The wider cells were of NiAl, RuAl and TiN, the searches were in those, ZrN and TaN, and neither had a silicide or an antisite.", "lab_check": "Too few measurements could be compared to pass or fail our segregation energies in conducting compounds. Against the only one, a loosely measured free energy in NiAl, r²SCAN bound the guest too strongly, by 438% of the measured size.", "clean_boundary": {"method": "r²SCAN", "crystal": "θ phase", "sigma": 5, "disorientation_deg": 36.87, "energy_J_m2": 0.562, "excess_volume_A": 0.13, "work_of_separation_J_m2": 2.14, "roomiest_hole_radius_A": 2.15, "roomiest_hole_radius_in_the_bulk_A": 1.85, "repeat_in_coincidence_cells": 1, "found_by": "A search of 3,098 trials on interatomic potentials, ranked by the learned PET-MAD, varied the grains' slide, the boundary's number of atoms and its repeat, at the crystal's composition. r²SCAN relaxed the lowest candidates, and this is the lowest of those that ended soundly, or the simplest that ties with it. "}, "in_the_perfect_crystal": [{"form": "off its site, with one Cu site left empty 2.8 Å away", "r²SCAN": {"site_without_the_guest": {"neighbours": "2 Cu at a mean 2.40 Å and 8 Al at a mean 2.56 Å", "Voronoi_volume_A3": 12.1}, "guest_off_that_site_A": 2.8, "guest_to_neighbours_A": {"Al": [2.24, 2.24, 2.31, 2.31]}, "guest_Voronoi_volume_A3": 15.3, "largest_move_of_the_host_A": 0.62}}], "at_the_boundary": [{"form": "off its site, 0.9 Å from the plane, with one Cu site (the roomiest) left empty 2.8 Å away", "such_places_per_nm2": 4.39, "r²SCAN": {"site_without_the_guest": {"neighbours": "2 Cu at a mean 2.40 Å and 8 Al at a mean 2.61 Å", "Voronoi_volume_A3": 13.3}, "guest_off_that_site_A": 2.76, "guest_to_neighbours_A": {"Al": [2.37, 2.4, 2.5, 2.5, 2.61]}, "guest_Voronoi_volume_A3": 18.1, "largest_move_of_the_host_A": 1.19, "segregation_energy_eV": -1.47}}, {"form": "off its site, 1.0 Å from the plane, with one Cu site left empty 3.0 Å away", "such_places_per_nm2": 4.39, "r²SCAN": {"site_without_the_guest": {"neighbours": "2 Cu at a mean 2.40 Å and 8 Al at a mean 2.58 Å", "Voronoi_volume_A3": 12.5}, "guest_off_that_site_A": 3.05, "guest_to_neighbours_A": {"Al": [2.33, 2.43, 2.5, 2.52, 2.56], "Cu": [3.13, 3.66, 3.73, 3.82, 3.88]}, "guest_Voronoi_volume_A3": 17.6, "largest_move_of_the_host_A": 1.34, "segregation_energy_eV": -1.23}}, {"form": "off its site, 1.4 Å from the plane, with one Cu site left empty 1.6 Å away", "such_places_per_nm2": 4.39, "r²SCAN": {"site_without_the_guest": {"neighbours": "2 Cu at a mean 2.40 Å and 8 Al at a mean 2.57 Å", "Voronoi_volume_A3": 12.3}, "guest_off_that_site_A": 1.59, "guest_to_neighbours_A": {"Al": [2.32, 2.36, 2.39, 2.84], "Cu": [2.37]}, "guest_Voronoi_volume_A3": 16.7, "largest_move_of_the_host_A": 1.29, "guest_Bader_charge_e": -1.62, "segregation_energy_eV": -1.02}}, {"form": "off its site, 0.8 Å from the plane, with one Cu site (the tightest) left empty 1.8 Å away", "such_places_per_nm2": 4.39, "r²SCAN": {"site_without_the_guest": {"neighbours": "2 Cu at a mean 2.40 Å and 8 Al at a mean 2.57 Å", "Voronoi_volume_A3": 12.3}, "guest_off_that_site_A": 1.83, "guest_to_neighbours_A": {"Cu": [2.31], "Al": [2.32, 2.37, 2.48, 2.73]}, "guest_Voronoi_volume_A3": 16.9, "largest_move_of_the_host_A": 1.89, "segregation_energy_eV": -0.39}}], "lowest_form": {"segregation_energy_eV": {"r²SCAN": -1.47, "PBEsol": -1.29, "RPBE": -1.18}, "agreement": "The methods agree on the sign. In r²SCAN, PBEsol and RPBE the boundary binds the guest. They span 0.29 eV, or 20% of the largest."}, "cohesion": {"method": "The cell is parted at the weakest cut that was found for the clean boundary (others may be as weak) by 13 Å of vacuum, with a dipole correction, and relaxed. The change in the work of separation is the guest's energy on the faces less that in its lowest form at the boundary (Rice and Wang's measure), so a positive one strengthens it and a negative one embrittles it. This is ideal brittle parting, with no plasticity, and it matters only as far as the guest gathers there. r²SCAN relaxed 4 of the potential's forms on the faces.", "lab_check": "Too few measurements could be compared to pass or fail our changes to cohesion in conducting compounds. r²SCAN had the right sign for 0 of 2 guests that mechanical tests find to strengthen NiAl's boundaries, or for 2 of 2 with the guest left where the cut finds it. No other compound was checked.", "with_the_guest_in_its_lowest_form_on_or_just_under_either_face": {"form": "0.7 Å beyond the outermost plane of a face that ends in Al and Cu, with one Cu site left empty 1.6 Å away", "r²SCAN": {"site_without_the_guest": {"neighbours": "2 Cu at a mean 2.40 Å and 5 Al at a mean 2.50 Å"}, "guest_off_that_site_A": 1.65, "guest_to_neighbours_A": {"Al": [2.21, 2.42], "Cu": [2.29]}, "largest_move_of_the_host_A": 1.08, "guest_Bader_charge_e": -1.39, "change_in_work_function_eV": 0.01, "segregation_energy_eV": -2.23}, "change_in_work_of_separation_eV_per_guest": {"r²SCAN": -0.76, "PBEsol": -0.85, "RPBE": -0.81}, "at_this_coverage": {"r²SCAN": {"J_m2": -0.13, "percent_of_the_clean_work": -6.2}}, "agreement": "The methods agree on the sign. In r²SCAN, PBEsol and RPBE it lowers the work of separation of the boundary. They span 0.09 eV, or 11% of the largest."}, "with_the_guest_left_where_that_cut_finds_it": {"form": "0.3 Å beyond the outermost plane of a face that ends in Al and Cu, with one Cu site left empty 2.7 Å away", "r²SCAN": {"site_without_the_guest": {"neighbours": "2 Cu at a mean 2.40 Å and 5 Al at a mean 2.50 Å"}, "guest_off_that_site_A": 2.69, "guest_to_neighbours_A": {"Al": [2.3, 2.36, 2.38], "Cu": [2.92]}, "largest_move_of_the_host_A": 1.12, "guest_Bader_charge_e": -1.63, "change_in_work_function_eV": -0.01, "segregation_energy_eV": -2.14}, "change_in_work_of_separation_eV_per_guest": {"r²SCAN": -0.67, "PBEsol": -0.82, "RPBE": -0.7}, "at_this_coverage": {"r²SCAN": {"J_m2": -0.12, "percent_of_the_clean_work": -5.5}}, "agreement": "The methods agree on the sign. In r²SCAN, PBEsol and RPBE it lowers the work of this parting, which isn't the easiest. They span 0.15 eV, or 18% of the largest."}}, "structure": {"about": "The lowest form at the boundary, relaxed in r²SCAN, in Å, from the guest outwards. The boundary is normal to z.", "cell": [[9.599, 0.0, 0.0], [-2.4, 9.489, 0.0], [0.0, 0.0, 26.826]], "atoms": "S 0.00 0.00 0.00; Al 1.33 1.96 0.19; Al -0.96 -1.29 1.78; Al 1.27 -1.50 -1.54; Al -1.07 0.60 -2.17; Al -1.31 2.23 0.31; Al 1.39 1.14 2.81; Cu 0.14 2.89 -1.84; Cu -2.08 -2.88 0.10; Al -3.44 0.95 -0.55; Al -1.05 -2.69 -2.22; Al 1.51 -2.20 2.49; Cu 2.58 -2.65 0.15; Cu 0.16 -0.95 -3.70; Cu 0.14 3.19 2.11; Al 1.34 1.31 -3.44; Al -3.36 -1.41 -1.57; Cu 0.18 -0.60 3.94; Cu -2.26 2.78 -1.89; Al -3.42 0.98 2.19; Al 3.79 -0.84 1.54; Cu 2.55 2.81 -1.75; Al 3.90 1.76 0.48; Al -1.10 1.69 3.82; Al 3.79 0.61 -2.16; Cu -2.23 -0.97 -3.77; Cu -2.22 -0.54 3.86; Cu 2.56 -0.93 -3.66; Cu -2.28 3.29 2.26; Cu 2.54 3.15 2.20; Al 1.24 -4.41 1.02; Al -1.13 -3.99 2.21; Al -3.46 -2.21 2.32; Cu 2.62 -0.57 3.99; Al 1.24 -4.36 -1.69; Al 1.30 4.66 -0.53; Al 3.77 -2.54 -2.13; Al -3.46 1.28 -3.55; Al -1.02 3.12 -4.09; Al 1.38 -3.16 -4.06; Al -1.04 -2.72 4.47; Al -1.02 0.68 -5.25; Al -3.43 4.21 -0.17; Cu 4.99 -2.72 0.12; Al 3.86 1.67 3.87; Cu -4.66 2.79 -1.79; Al -3.36 -4.37 -1.73; Al 1.36 4.51 -3.39; Al 1.35 3.48 4.44; Al 1.40 1.03 5.61; Al 3.76 -4.01 2.09; Al -3.48 -4.72 0.91; Al -1.02 -2.53 -5.37; Cu -4.60 -0.57 3.88; Cu -4.64 3.19 2.24; Al 1.37 -0.73 -5.93; Al 1.38 -4.63 3.79; Al 1.39 -2.09 5.65; Al -3.41 -3.17 -4.07; Cu 4.97 -0.98 -3.74; Al -1.02 -0.27 6.21; Al 3.74 3.09 -4.05; Al 3.78 -2.75 4.38; Al 3.77 0.66 -5.24; Al 1.38 2.49 -5.85; Al -3.45 4.40 -3.43; Al -3.41 1.03 5.56; Al -3.45 3.49 4.48; Al -3.44 -4.61 3.76; Al -3.44 -2.06 5.62; Al -3.43 -0.76 -5.98; Al -1.03 2.91 6.22; Al 3.77 -2.50 -5.37; Al -3.42 2.52 -5.91; Al 3.81 -0.28 6.23; Cu 0.18 -4.74 -5.65; Cu 0.17 -4.34 5.97; Cu 0.18 0.91 -7.46; Cu -2.23 -4.32 5.98; Cu 2.58 4.74 -5.62; Cu 2.58 -4.73 -5.63; Cu 2.58 -4.35 5.96; Cu -2.21 0.90 -7.46; Al 3.79 2.92 6.24; Cu 2.59 0.90 -7.45; Cu 0.19 1.35 7.82; Al -1.01 3.16 -7.22; Al -1.01 -1.36 -7.79; Al -1.01 -2.67 7.46; Al 1.40 -3.12 -7.23; Al 1.40 -0.88 8.05; Cu -2.21 1.35 7.83; Cu 2.59 1.36 7.84; Al 1.38 3.58 7.58; Al -3.41 -3.15 -7.25; Cu -4.63 4.72 -5.65; Al 3.78 3.16 -7.23; Al -3.40 -0.88 8.04; Al 3.80 -1.36 -7.80; Al 3.79 -2.68 7.46; Cu -4.62 0.90 -7.46; Cu 4.97 -4.34 5.94; Al -3.42 3.58 7.58; Al 1.39 -0.72 -8.98; Al -1.00 -4.46 -7.89; Cu -4.60 1.35 7.83; Al 1.39 -4.08 8.19; Al 1.40 2.57 -8.96; Al -1.00 -0.23 9.39; Al -3.41 -0.73 -8.99; Al -1.00 1.16 -9.64; Al -3.42 -4.08 8.19; Al 3.78 -4.46 -7.89; Al -1.00 3.00 9.40; Al -3.40 2.57 -8.97; Cu 0.20 -2.87 -9.53; Cu 0.21 -2.43 9.68; Al 3.80 -0.23 9.39; Cu -2.20 -2.87 -9.54; Cu -2.21 -2.43 9.68; Cu 2.60 -2.87 -9.54; Al 1.40 1.67 10.07; Cu 2.59 -2.43 9.68; Al 3.79 1.16 -9.64; Al 3.80 3.01 9.40; Al -1.00 4.40 -9.63; Al -3.40 1.66 10.07; Al -1.00 -4.67 9.96; Cu 5.00 -2.88 -9.53; Cu 5.00 -2.43 9.68; Al -0.99 -1.27 -11.09; Al 1.41 0.50 -11.25; Al 1.40 -0.77 11.25; Cu 0.23 2.85 -11.18; Al 3.80 -4.67 9.96; Cu -2.21 2.85 -11.18; Al -3.39 0.50 -11.25; Al -3.39 -0.77 11.25; Al 3.81 -1.27 -11.09; Cu 2.59 2.85 -11.18; Al -0.99 1.00 11.74; Al -0.99 -4.41 -11.15; Al -1.00 -2.04 11.84; Al -5.79 4.40 -9.63; Al 1.41 -3.91 11.38; Cu 0.20 3.32 11.67; Al 1.41 -2.59 -11.91; Cu -2.19 3.31 11.66; Al 3.81 1.00 11.74; Cu 2.61 3.32 11.66; Cu -4.57 2.85 -11.18; Al -3.40 -3.91 11.37; Al -0.99 1.22 -12.40; Al 3.81 -4.41 -11.15; Al 3.80 -2.05 11.84; Al -3.39 -2.59 -11.91; Cu -4.60 3.32 11.67; Al 3.81 1.22 -12.40; Cu 0.23 -0.66 -13.30; Al 1.41 1.86 13.26; Cu -2.22 -0.66 -13.30; Cu 2.58 -0.66 -13.30; Al -0.99 4.22 -12.91; Al -0.99 -4.36 12.98; Al -3.39 1.86 13.26; Cu -4.57 -0.66 -13.30; Al 3.81 -4.36 12.98; Al -5.79 4.22 -12.91"}, "run_times": ["relaxations with the learned potential PET-MAD, which propose the guest's sites, 3 runs (96 to 168 atoms): 96 to 713 s each on 16 vCPUs (AMD EPYC, Intel Xeon).", "r²SCAN relaxation, 26 runs (96 to 168 atoms): 84 to 652 s each on 8 vCPUs (AMD EPYC, Intel Xeon).", "r²SCAN single point, with a search for lower electronic states, in the DFT code, 2 runs (96 atoms): 333 to 375 s each on 8 vCPUs (AMD EPYC).", "PBEsol stresses of the perfect crystal, for its lattice, in the DFT code (6 atoms): 51 s on 16 vCPUs (AMD EPYC).", "PBEsol single point, with a search for lower electronic states, in the DFT code, 2 runs (96 atoms): 110 to 158 s each on 8 vCPUs (AMD EPYC).", "RPBE stresses of the perfect crystal, for its lattice, in the DFT code (6 atoms): 49 s on 16 vCPUs (AMD EPYC).", "RPBE single point, with a search for lower electronic states, in the DFT code, 2 runs (96 atoms): 114 to 138 s each on 8 vCPUs (AMD EPYC).", "r²SCAN single point, with a search for lower electronic states, in the DFT code, 7 runs (168 atoms): 27 to 46 s each on one H200.", "PBEsol single point, with a search for lower electronic states, in the DFT code, 3 runs (168 atoms): 21 to 23 s each on one H200.", "PBEsol single point, with a search for lower electronic states, in the DFT code (168 atoms): 19 s on one H100.", "RPBE single point, with a search for lower electronic states, in the DFT code, 2 runs (168 atoms): 22 to 25 s each on one H200.", "RPBE single point, with a search for lower electronic states, in the DFT code, 2 runs (168 atoms): 23 s each on one H100.", "r²SCAN single point, with a search for lower electronic states, in the DFT code (168 atoms): 2,115 s on 16 vCPUs (Intel Xeon).", "PBEsol single point, with a search for lower electronic states, in the DFT code (168 atoms): 368 s on 16 vCPUs (Intel Xeon).", "RPBE single point, with a search for lower electronic states, in the DFT code (168 atoms): 452 s on 16 vCPUs (Intel Xeon)."]}